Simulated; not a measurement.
{"property": "capture of carriers at a defect's level", "host": "β-Ga₂O₃", "formula": "Ga2O3", "space_group": "C2/m", "defect": "an interstitial N", "symbol": "N_i", "level": "(+3/+2)", "method": "Every value is calculated by DFT, and not measured, in our plane-wave PAW DFT code. Each is under its method's name: the screened hybrid HSE06; DD-r²SCAN, which is r²SCAN with a share of 1/ε∞ = 0.265 of unscreened exact exchange; the middle-range hybrid HISS; or plain r²SCAN, whose gap is too narrow. The cell has 170 sites, on r²SCAN's lattice, with one mean-value k-point and smooth cutoffs centred on 510 eV (HSE06 and HISS) and 540 eV (DD-r²SCAN and r²SCAN). Each charge's start came from a search of many sites, shapes and spins in r²SCAN and HSE06. HSE06 relaxed those starts. To find two states that a downhill path joins, one charge's structure is then given the other charge and relaxed. Each method relaxed both states at those spins, and followed each along the line through the minima, with closed shells kept unpolarised. Lower electronic states were searched for at both minima's structures, and not at the other points. The points take a looser SCF tolerance than the default, which moved a test's energy by under 0.2 meV. Where the carrier leaves its orbital on the defect, the difference of the two curves is extended as a straight line. Levels have Kumagai and Oba's correction (Phys. Rev. B 89, 195205), and count from that method's own band edges. The ions beyond the cell are added, as a second vibration that a point charge displaces, to the relaxation energies, Huang–Rhys factors, light, barriers and cross-sections. Cross-sections follow Alkauskas, Yan and Van de Walle (Phys. Rev. B 90, 075202), on each method's anharmonic curves. All take HSE06's electron–phonon coupling with the bands within 26 meV of the edge, uncorrected for the cell's charge, and a point charge's Sommerfeld factor at HSE06's harmonic mean mass. That analysis is by our own code. There is no spin–orbit coupling, dispersion term, vibrational entropy or narrowing of the gap by vibrations.", "lab_check": {"result": "This kind missed most of the marks that were set before it was compared with measurements. Only its levels passed. The figures are HSE06's, mostly for Si, Ge and GaN, and no gate oxide or silicon nitride was checked.", "levels": "Passed in HSE06 and DD-r²SCAN, and missed in the other two. 55 of 57 were found, and missed by 0.13 eV on average (10% of the gap), and by up to 0.67. DD-r²SCAN's missed by 0.13, HISS's by 0.18 and r²SCAN's by 0.28. Differences within a host missed by 0.14 eV, which is 90% of their mean size, though those over 0.2 eV had the right sign in 93% of pairs. The only three in oxides (Ga₂O₃ and ZnO) were all about 0.4 eV too shallow (34 to 71% of their depth). HSE06's gaps of GaN and AlN are 8% too narrow, and the other hybrids' 5 to 16% too wide. Oxides' gaps may be further off.", "relaxation_energies": "Missed. 20 were too large by 0.17 eV on average (53% of the measured mean), as an offset and not a factor, and the other hybrids' were larger still. In GaN about 0.07 eV of that comes from how the measured ones are defined. Changes within a host were good to 28%, and those over 0.1 eV had the right sign in 96% of pairs. Ten phonon energies were 37% too low, largely as they leave out the ions beyond the cell.", "light": "Missed. All 16 energies were too low, by 0.45 eV on average (17%; DD-r²SCAN's missed by 12% and HISS's by 11%) and by up to 1.3 in ZnO, though changes over 0.2 eV within a host all had the right sign. Ten widths in GaN were within 11% on average, but their order was unreliable.", "cross_sections": "Missed badly. 30 of 44 got a value. The 16 that release under three times their relaxation energy were off by a median factor of 10, and by up to 10⁵. The other 14 were off by a median factor of about 6,000, and by up to 10¹⁰ or more, nearly all too low, as were all 7 at attractive centres.", "barriers": "Missed. The cross-sections' own had a value for only 11, which missed by 0.02 eV on average, or as much as their size. Of the 16 classical barriers on the curves, 8 were under 0.1 eV, and the rest were 0.12 to 2.3 eV. So a high barrier or a small cross-section here doesn't show that the real capture is slow."}, "known_error": "A random sample, of 69 levels of 25 defects, was repeated in HSE06 in a cell about twice as large, at one k-point. In gaps over 2 eV the levels moved by 0.3% of the gap on average, the relaxation energies by 1.5% of their mean and the barriers by 5% of theirs. In narrower gaps those were 1.3%, 7% and 27%, the last mostly in a few cases. Cross-sections typically moved under twofold, but at worst by over 10⁵ (in Ge). By the later, fuller set of those repeats, about one in nine distances between the minima, and one in seven Huang–Rhys factors, moved by 10% or more. Searching 26 crossings in all coordinates changed their barriers by about 20% of their mean, and lowered 5 by over 0.1 eV. In a small cell, VASP's HSE06 repeated 172 sums of the two relaxation energies to 0.3% of their mean in the wider gaps, and to 0.5% in the narrower. In one more it ended in another electronic state, and was 55% higher. A barrier that rests on an extended curve is rough. Searching 47 defects again, with three times the random moves, found a state that was over 0.1 eV lower at 5 of their 154 stable charges (3%), all in oxides.", "definitions": "Q is the mass-weighted distance along the straight line from the higher charge's minimum (x = 0) to the lower's (x = 1). A charge's relaxation energy is its energy at the other's structure above its own minimum. Its phonon energy is from the cell's curvature along Q about that minimum, and its Huang–Rhys factor counts the phonons in its relaxation. A barrier on the curves is the least classical energy at which the two states meet, with the carrier at its band's edge. Tunnelling or a crossing off the line can make a real activation energy far lower, and a repulsive centre's field adds to it. Marcus's is (released − λ)²/4λ, for the mean relaxation energy λ, where the two are within twofold. A capture is inverted if it releases more than the final charge's relaxation energy. Light's energies are vertical ones, between the level and that band's edge. They're given where they lie in the gap and both charges keep the carrier on the defect, and don't show that it glows. A width is at half height, for a Gaussian. It takes one vibration along the line for all those in the cell, and so is narrower than they would give wherever soft and stiff ones both take part. A cross-section is for direct capture by many phonons alone, into one final structure, and is the coefficient over √(3kT/m), with the density-of-states mass. It leaves out capture through excited or hydrogen-like states, other vibrations, Auger capture and light, so a real one can be far larger. The carrier is taken to be in its band, though many oxides trap holes by themselves. A host's atom between the sites, with an empty site beside it, has sometimes just swung aside by about 1 Å, with its bonds whole. A small v is a vacancy.", "notes_with_values_in_HSE06_unless_they_name_another_method": ["In this host HSE06 traps a hole with no defect, about 0.24 eV from its band's edge. So a defect binds one only by as much as its level is deeper than that.", "Some of these results are doubtful; see the notes after them."], "band_gap_eV": {"HSE06": 4.21, "DD-r²SCAN": 5.54, "HISS": 5.39, "r²SCAN": 3.02}, "level_above_valence_band_eV": {"HSE06": 1.23, "DD-r²SCAN": 1.73, "HISS": 1.69, "r²SCAN": 0.37}, "distance_between_the_minima_u½Å": {"HSE06": 2.93, "DD-r²SCAN": 2.93, "HISS": 2.9, "r²SCAN": 2.97}, "longest_move_of_an_atom_Å": {"HSE06": 0.17, "DD-r²SCAN": 0.18, "HISS": 0.18, "r²SCAN": 0.2}, "part_of_each_relaxation_energy_from_ions_beyond_the_cell_eV": 0.3, "states": [{"charge": 3, "net_spin_μB": 0, "structure_in_HSE06": "One N lies between the sites, with 2 O at 1.22 to 1.25 Å and 1 Ga at 2.18 Å. Of the host's other atoms, these have drawn apart: Ga–O from 1.83 to 2.82 Å and Ga–O from 1.94 to 2.87 Å.", "relaxation_energy_eV": {"HSE06": 1.51, "DD-r²SCAN": 1.62, "HISS": 1.68, "r²SCAN": 1.21}, "phonon_energy_meV": {"HSE06": 34, "DD-r²SCAN": 36, "HISS": 37, "r²SCAN": 30}, "Huang_Rhys_factor": {"HSE06": 39.0, "DD-r²SCAN": 41.0, "HISS": 41.0, "r²SCAN": 34.0}}, {"charge": 2, "net_spin_μB": 1, "structure_in_HSE06": "One N lies between the sites, with 2 O at 1.29 to 1.35 Å and 1 Ga at 1.98 Å. Of the host's other atoms, these have drawn apart: Ga–O from 1.83 to 2.74 Å and Ga–O from 1.94 to 2.81 Å.", "relaxation_energy_eV": {"HSE06": 1.68, "DD-r²SCAN": 1.76, "HISS": 1.8, "r²SCAN": 1.52}, "phonon_energy_meV": {"HSE06": 39, "DD-r²SCAN": 40, "HISS": 40, "r²SCAN": 36}, "Huang_Rhys_factor": {"HSE06": 39.0, "DD-r²SCAN": 41.0, "HISS": 41.0, "r²SCAN": 37.0}}], "electron_capture": {"reaction": "N_i(+3) + e⁻ → N_i(+2)", "centre": "attractive", "energy_released_eV": {"HSE06": 2.98, "DD-r²SCAN": 3.81, "HISS": 3.7, "r²SCAN": 2.66}, "barrier_rests_on_an_extended_curve_in": "HSE06, DD-r²SCAN and r²SCAN", "Marcus's_barrier_eV": {"HSE06": 0.3, "DD-r²SCAN": 0.67, "HISS": 0.56, "r²SCAN": 0.31}, "emitted_light_eV": {"HSE06": 1.31, "DD-r²SCAN": 2.05, "HISS": 1.91, "r²SCAN": 1.14}, "its_width_at_0_K_eV": {"HSE06": 0.63, "DD-r²SCAN": 0.65, "HISS": 0.66, "r²SCAN": 0.59}, "absorbed_light_that_frees_the_carrier_eV": {"DD-r²SCAN": 5.43, "HISS": 5.38}, "doubts_on_the_cross_section": "With the coupling at N_i(+3) instead, HSE06 gives 8.8e-19 cm². An attractive centre often captures much faster through its hydrogen-like states.", "direct_multiphonon_cross_section_at_300_K_cm²": {"HSE06": 5.4e-17, "DD-r²SCAN": 1.3e-20, "HISS": 1.1e-19, "r²SCAN": 2e-16}, "its_range_among_the_hybrids_in_decades": 3.6, "in_HSE06": {"coupling_eV_per_u½Å": 0.015, "coupling_taken_at": "N_i(+2)", "Sommerfeld_factor_at_300_K": 23.0, "coefficient_at_300_K_cm³_per_s": 1.2e-09, "cross_section_cm²": {"150 K": 1.7e-17, "450 K": 1.6e-16}, "its_activation_energy_near_300_K_eV": 0.07}}, "hole_capture": {"reaction": "N_i(+2) + h⁺ → N_i(+3)", "centre": "repulsive", "energy_released_eV": {"HSE06": 1.23, "DD-r²SCAN": 1.73, "HISS": 1.69, "r²SCAN": 0.37}, "barrier_on_the_curves_eV": {"HSE06": 0.02, "DD-r²SCAN": 0.0, "HISS": 0.0}, "Marcus's_barrier_eV": {"HSE06": 0.02, "DD-r²SCAN": 0.0, "HISS": 0.0, "r²SCAN": 0.18}, "emitted_light_eV": {"DD-r²SCAN": 0.11}, "absorbed_light_that_frees_the_carrier_eV": {"HSE06": 2.9, "DD-r²SCAN": 3.49, "HISS": 3.48, "r²SCAN": 1.89}, "doubts_on_the_cross_section": "A point charge overstates the repulsion of so heavy or weakly screened a carrier.", "direct_multiphonon_cross_section_at_300_K_cm²": {"HSE06": 1.4e-24, "DD-r²SCAN": 2.4e-24, "HISS": 2.3e-24, "r²SCAN": "under 1e-24"}, "its_range_among_the_hybrids_in_decades": 0.2, "in_HSE06": {"coupling_eV_per_u½Å": 0.0052, "coupling_taken_at": "N_i(+3)", "Sommerfeld_factor_at_300_K": 2.8e-09, "coefficient_at_300_K_cm³_per_s": 8.4e-18, "cross_section_cm²": {"150 K": "under 1e-24", "450 K": 2.1e-23}}}, "agreement_between_methods": {"the_level_lies": {"in the gap's lower half": "HSE06, DD-r²SCAN, HISS and r²SCAN"}, "the_lower_barrier_on_the_curves_is": {"the hole's": "HSE06, DD-r²SCAN and HISS", "neither, within 0.05 eV or both too high": "r²SCAN"}, "the_electron's_capture_is": {"inverted": "HSE06, DD-r²SCAN, HISS and r²SCAN"}, "the_hole's_capture_is": {"not inverted": "HSE06 and r²SCAN", "inverted": "DD-r²SCAN and HISS"}, "range_of_λ_among_the_hybrids_as_percent_of_its_mean": 9}, "atoms_in_HSE06": {"orbital_that_takes_the_carrier": "By Löwdin's projections at x = 0.5 and one k-point, which can make like atoms differ, it has 49% on N1 (mostly p), 18% on O2 (mostly p) and 18% on O1 (mostly p), and 0% on the half of the atoms that is furthest from the defect.", "bonds_and_near_distances_that_change_most_Å_from_+3_to_+2": ["Ga2–O2 2.471 → 2.217", "Ga1–N1 2.180 → 1.984", "O1–Ga3 2.142 → 1.994", "Ga4–O2 2.141 → 1.998", "Ga5–O1 2.278 → 2.175", "O2–N1 1.248 → 1.346"], "columns": "atom | place at x = 0, in Å from the defect's middle | move to x = 1, in Å | moments at x = 0 and 1, in μB | Bader charges likewise", "nearest_atoms": ["N1 | 0.00 0.00 0.00 | 0.07 0.07 0.01 | 0.00 0.55 | 0.55 0.19", "O1 | 0.48 -0.35 -1.06 | 0.00 0.03 -0.08 | 0.00 0.16 | -0.68 -0.81", "O2 | -1.07 0.64 -0.02 | -0.10 -0.07 0.08 | 0.00 0.15 | -0.68 -0.83", "Ga1 | 1.40 -0.47 1.60 | -0.06 0.03 -0.15 | 0.00 0.02 | 1.97 1.97", "Ga2 | -2.09 -0.69 1.80 | 0.07 0.03 -0.11 | 0.00 0.01 | 2.03 2.05", "Ga3 | 1.25 1.20 -2.33 | -0.04 -0.04 0.06 | 0.00 0.02 | 2.05 2.06", "Ga4 | -2.15 0.99 -1.84 | 0.07 -0.03 0.16 | 0.00 0.01 | 1.97 1.98", "Ga5 | 1.20 -2.17 -2.23 | -0.05 0.06 0.05 | 0.00 0.01 | 2.04 2.05"]}, "curves_in_HSE06": {"columns": "x | Q in u½Å | the cell's energy in eV above its own minimum, of N_i(+3) | of N_i(+2). Brackets mark a point that the curve leaves out, as one charge's electrons are changing their state there or before it, and a dash one that wasn't obtained.", "points": ["-1.58 | -4.63 | 2.573 | –", "-1.13 | -3.31 | 1.380 | –", "-0.72 | -2.11 | 0.587 | (3.336)", "-0.34 | -1.00 | 0.135 | 2.374", "0.00 | 0.00 | 0.000 | 1.379", "0.25 | 0.73 | 0.075 | 0.798", "0.50 | 1.46 | 0.303 | 0.364", "0.75 | 2.20 | 0.683 | 0.093", "1.00 | 2.93 | 1.208 | 0.000", "1.31 | 3.83 | 2.027 | 0.150", "1.61 | 4.72 | (2.960) | 0.610", "1.92 | 5.62 | (3.956) | 1.411", "2.24 | 6.54 | – | 2.611"]}, "host_crystal": {"primitive_cell_Å": ["0.0000 3.0398 0.0000", "-1.3888 0.0000 5.6410", "6.1283 -1.5199 0.0022"], "supercell_matrix": [[-2, -2, -1], [-4, 1, 0], [1, -1, -2]], "nearest_image_Å": 12.6, "means_over_directions_in_r²SCAN": {"optical_permittivity": 3.78, "static_permittivity": 11.0, "mean_longitudinal_optical_phonon_meV": 80}, "masses_of_one_band_and_valley_in_HSE06": {"electron": {"density_of_states": 0.27, "harmonic_mean": 0.27}, "hole": {"density_of_states": 3.7, "harmonic_mean": 3.6}}}, "notes_on_the_results": {"notes_with_values_in_HSE06_unless_they_name_another_method": ["This N_i(+3) lies 0.13 eV above the lowest that was found at that charge, and so is metastable. The level between the two charges' lowest states is at 1.35 eV from the valence band's edge.", "The search for starts, in HSE06 or r²SCAN, met a state a little under its own lowest N_i(+3), at this charge or another, in which the host had rearranged further or another defect had formed. That state wasn't taken as a start."]}, "run_times": ["HSE06 relaxation and search for lower electronic states in our DFT code, 4 runs (171 atoms): 22 to 26 s each on one H200.", "HSE06 in our DFT code: both charges' relaxations, the points of both curves, and the searches for lower electronic states (171 atoms): 157 s on one H200.", "HSE06 relaxation of the perfect supercell, and band edges in the primitive cell, in our DFT code (170 atoms): 19 s on one H200.", "HSE06 electron–phonon couplings with the band edges in our DFT code (171 atoms): 143 s on one H200.", "DD-r²SCAN in our DFT code: both charges' relaxations, the points of both curves, and the searches for lower electronic states (171 atoms): 218 s on one H200.", "DD-r²SCAN relaxation of the perfect supercell, and band edges in the primitive cell, in our DFT code (170 atoms): 17 s on one H200.", "HISS in our DFT code: both charges' relaxations, the points of both curves, and the searches for lower electronic states (171 atoms): 225 s on one H200.", "HISS relaxation of the perfect supercell, and band edges in the primitive cell, in our DFT code (170 atoms): 51 s on one H200.", "r²SCAN in our DFT code: both charges' relaxations, the points of both curves, and the searches for lower electronic states (171 atoms): 717 s on 32 vCPUs (AMD EPYC).", "r²SCAN relaxation of the perfect supercell, and band edges in the primitive cell, in our DFT code (170 atoms): 20 s on 32 vCPUs (AMD EPYC)."]}